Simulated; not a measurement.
{"material": "amorphous SiO₂/largely crystalline HfO₂ with an oxide layer of 50% Hg and 50% Mo", "family": "dipole layers between amorphous silica and largely crystalline hafnia", "design": {"dopant": "Mo", "codopant": "Hg", "share": 50}, "added_cations_1e14_per_cm2": {"Hg": 3.63, "Mo": 3.63}, "method": "Learned potentials made this structure. NEP89 quenched the two films, and PET-MAD relaxed them, and then, with every mass set to 25 u, melted the middle of the stack at 5000 K, held it at 3200 K for 4.5 ps, cooled it to 1400 K in 9 ps and then to 100 K, and relaxed it. r²SCAN at 500 eV (PAW, Γ point, dipole correction) then relaxed it for up to 12 steps, towards 0.12 eV/Å. Atoms tagged 0 stayed where the potentials put them, and those tagged 2 moved as one body. The undoped stacks' and crystalline oxides' values were calculated beforehand in the DFT code, with the same PAW files. A threshold shift is the vacuum step of a blank, which is the same stack with a layer of HfO₂, less this stack's.", "check_against_measurements": "This method missed its check: for six elements, differences between mean shifts were 0.32 V off, where 0.25 was allowed and predicting no change gives 0.44. That supports a large change's direction, and not its size. The other quantities are unchecked. No measured shift was compared for Hg. No measured shift was compared for Mo.", "limits": "There is no silicon channel, gate metal or fixed charge, and the layer was put at the interface by hand. The potentials have no explicit long-range electrostatics. PET-MAD's energies favour large dipoles more than r²SCAN's do, so it probably exaggerates differences between layers. The slab's free faces can set its gap. The melt's height is fixed by an assumed volume for each oxide, which the added thickness mostly repeats.", "note": "This is one small glass. Its step scatters from glass to glass by 0.6 to 1.2 V, depending on the layer, so only the mean of many is a prediction. A state's shares are as the DFT code divides it among the atoms, and another division would give other shares.", "zero_of_the_shifts": "The blank only adds HfO₂ to HfO₂, which should shift nothing, yet its vacuum step lies 0.26 ± 0.05 V from that of the stack with no layer, for an unknown cause. So the zero of these shifts is unsure by about that much, and those from the blank were mostly more negative than the measured ones.", "threshold_shift_of_all_cells_V": {"mean": -0.669, "standard_error": 0.073, "cells": 98, "mean_from_the_stack_with_no_layer": -0.416}, "r2SCAN": {"vacuum_step_hafnia_less_silica_eV": -1.282, "slab_gap_eV": 2.252, "highest_filled_state_shares": {"Si": 0.0, "O": 0.95, "Hf": 0.05, "Hg": 0.0, "Mo": 0.0}, "lowest_empty_state_shares": {"Si": 0.0, "O": 0.36, "Hf": 0.04, "Hg": 0.0, "Mo": 0.6}, "threshold_shift_V": -0.635, "largest_force_left_eV_per_angstrom": 0.105, "dopants": {"Hg": {"effective_coordination_number": 2.06, "oxygen_bond_angstrom": 1.993, "share_of_its_oxygens_on_Si": 0.38, "share_of_its_oxygens_on_Hf": 0.38}, "Mo": {"effective_coordination_number": 4.57, "oxygen_bond_angstrom": 1.845, "share_of_its_oxygens_on_Si": 0.14, "share_of_its_oxygens_on_Hf": 0.76}}, "Si_O_Si_bridges": 43, "oxygens_on_one_Si": 10, "O_O_bonds": 0}, "structure_from_the_learned_potentials": {"cell_angstrom": [10.5, 10.5, 30.0], "elements": "Si Si O O Si O Si O O O O O Si O O O Si O O O O Si O O Si O O O O O Si O O O O O O Si O O Si O O O Si O O O O O O Si O Si O O O Si O Si Si O Si Si Si Si Si O Si O Si O O O O Hf O Hf O O Hf O O Hf Hf Hf O Hf Hf O Hf O O O O O O O O Hf Hf O O O Hf Hf O Hf O O O O O Hf O O Hf Hf O O O Hf O O O O O Hf O O O Hf Hf O O O O Hf Hf Hf O O O O Hg O O O Mo O Hg O O O O O Hg O Mo O Mo O O Mo O O O Hg", "tags": "111011001010100101001111001110011000111011100111001000000111101000000110222122221111121121111222212122212212221121122211112111211122212211212121111111111111111111111111", "positions_angstrom": [[2.177, 8.763, 12.16], [9.51, 6.43, 11.486], [9.559, 7.394, 10.135], [8.092, 8.083, 7.793], [0.052, 2.226, 8.973], [1.089, 7.477, 15.412], [3.524, 4.917, 7.819], [3.116, 3.634, 6.874], [0.872, 9.646, 12.509], [4.098, 6.416, 5.327], [4.34, 3.076, 11.397], [0.769, 2.7, 5.898], [8.465, 2.264, 13.568], [2.774, 8.664, 6.297], [2.64, 6.227, 7.46], [7.4, 1.434, 9.937], [5.498, 5.743, 5.959], [10.46, 2.922, 10.428], [1.29, 6.825, 5.371], [4.812, 10.078, 5.891], [2.475, 8.842, 10.529], [4.787, 3.576, 9.951], [2.027, 7.204, 12.567], [3.36, 0.719, 10.764], [6.309, 0.128, 6.085], [5.06, 5.32, 7.466], [5.022, 9.224, 10.247], [4.029, 7.326, 14.617], [3.564, 4.468, 9.359], [6.863, 2.955, 7.528], [2.055, 2.389, 6.854], [5.11, 2.236, 9.087], [5.452, 9.508, 14.923], [10.346, 6.828, 7.712], [1.585, 2.335, 8.412], [8.13, 5.674, 8.806], [6.967, 2.552, 14.163], [7.187, 0.629, 11.352], [5.708, 0.881, 11.972], [6.619, 6.899, 5.903], [0.026, 3.703, 11.834], [10.064, 0.692, 9.09], [6.409, 7.116, 10.255], [3.594, 10.123, 8.326], [2.75, 7.057, 6.066], [8.095, 5.621, 11.437], [6.13, 4.457, 10.094], [7.388, 9.515, 11.143], [6.418, 1.572, 5.326], [9.166, 7.465, 5.471], [8.308, 1.063, 12.434], [3.431, 10.082, 6.72], [10.021, 4.987, 5.961], [7.791, 7.989, 6.186], [2.642, 0.963, 6.356], [6.151, 4.342, 5.352], [6.517, 0.387, 7.67], [4.676, 8.584, 13.828], [3.466, 9.34, 13.022], [3.594, 9.857, 9.912], [4.223, 1.532, 11.87], [9.66, 3.036, 7.881], [7.146, 5.675, 10.127], [9.029, 7.041, 8.632], [10.364, 6.546, 6.101], [6.956, 3.012, 5.895], [6.589, 1.735, 8.556], [8.534, 3.008, 5.499], [9.867, 3.431, 6.306], [9.681, 7.367, 12.755], [6.135, 8.458, 11.1], [7.341, 9.453, 5.632], [5.964, 7.383, 24.668], [8.356, 9.132, 22.661], [3.156, 0.382, 24.616], [2.305, 6.438, 14.32], [5.635, 2.133, 22.857], [9.773, 0.379, 23.146], [5.963, 0.384, 24.668], [3.107, 9.134, 22.659], [0.249, 0.224, 19.207], [9.511, 1.915, 14.754], [5.553, 7.931, 17.17], [2.718, 2.114, 20.574], [9.103, 1.832, 16.706], [7.108, 9.132, 24.246], [9.567, 7.621, 21.075], [8.192, 1.882, 20.529], [4.522, 7.383, 23.142], [6.456, 2.586, 19.628], [2.858, 9.132, 20.57], [1.68, 0.344, 20.731], [9.568, 3.492, 20.653], [5.635, 5.632, 22.856], [3.106, 2.134, 22.659], [0.714, 0.38, 24.672], [3.106, 5.636, 22.659], [1.605, 4.503, 14.882], [8.404, 3.884, 24.62], [6.153, 2.209, 15.976], [1.859, 5.63, 24.246], [5.963, 3.884, 24.67], [0.384, 9.132, 22.858], [6.924, 0.285, 20.683], [7.109, 5.632, 24.247], [1.859, 2.131, 24.246], [3.68, 4.736, 13.433], [7.108, 2.132, 24.247], [0.714, 3.881, 24.674], [3.154, 3.883, 24.614], [7.528, 0.663, 16.15], [1.618, 3.925, 20.64], [8.356, 2.134, 22.662], [5.304, 7.313, 19.168], [1.361, 5.684, 18.969], [3.156, 7.383, 24.618], [9.772, 7.38, 23.147], [4.523, 3.884, 23.142], [6.883, 9.724, 18.389], [3.519, 2.76, 15.531], [1.707, 7.371, 20.864], [2.802, 5.633, 20.57], [0.384, 5.631, 22.86], [7.604, 3.118, 16.82], [5.263, 0.608, 17.108], [1.339, 2.061, 18.932], [0.383, 2.131, 22.861], [5.367, 0.49, 19.299], [4.342, 9.182, 19.169], [4.191, 0.421, 21.024], [0.716, 7.381, 24.671], [1.86, 9.13, 24.245], [9.772, 3.88, 23.147], [6.834, 7.691, 20.24], [8.405, 7.383, 24.621], [8.405, 0.381, 24.619], [4.2, 7.325, 20.945], [0.205, 7.437, 19.502], [4.523, 0.384, 23.143], [8.143, 9.07, 20.524], [5.634, 9.134, 22.856], [9.541, 0.347, 20.996], [8.356, 5.635, 22.661], [4.005, 2.048, 19.055], [0.711, 9.262, 16.124], [4.054, 5.619, 18.96], [9.2, 3.452, 12.721], [10.228, 3.583, 17.68], [6.404, 9.447, 16.646], [1.482, 9.022, 18.964], [2.404, 2.329, 17.17], [7.86, 8.613, 15.957], [9.471, 9.02, 18.964], [6.505, 5.276, 19.157], [1.364, 3.179, 12.621], [0.165, 5.287, 11.521], [0.084, 10.379, 10.831], [4.259, 3.922, 20.866], [0.042, 4.289, 19.251], [5.152, 3.656, 17.393], [5.336, 4.008, 19.099], [3.482, 1.721, 13.288], [5.73, 8.118, 12.646], [2.719, 3.406, 13.929], [0.269, 0.47, 17.049], [9.456, 5.68, 19.183], [9.016, 1.397, 18.774], [8.688, 8.022, 14.27]]}, "structure_after_r2SCAN": {"cell_angstrom": [10.5, 10.5, 30.0], "elements": "Si Si O O Si O Si O O O O O Si O O O Si O O O O Si O O Si O O O O O Si O O O O O O Si O O Si O O O Si O O O O O O Si O Si O O O Si O Si Si O Si Si Si Si Si O Si O Si O O O O Hf O Hf O O Hf O O Hf Hf Hf O Hf Hf O Hf O O O O O O O O Hf Hf O O O Hf Hf O Hf O O O O O Hf O O Hf Hf O O O Hf O O O O O Hf O O O Hf Hf O O O O Hf Hf Hf O O O O Hg O O O Mo O Hg O O O O O Hg O Mo O Mo O O Mo O O O Hg", "tags": "111011001010100101001111001110011000111011100111001000000111101000000110222122221111121121111222212122212212221121122211112111211122212211212121111111111111111111111111", "positions_angstrom": [[2.233, 8.708, 12.148], [9.51, 6.451, 11.461], [9.548, 7.426, 10.126], [8.092, 8.083, 7.793], [0.055, 2.216, 8.962], [1.268, 7.468, 15.424], [3.524, 4.917, 7.819], [3.116, 3.634, 6.874], [0.948, 9.621, 12.491], [4.098, 6.416, 5.327], [4.354, 3.061, 11.381], [0.769, 2.7, 5.898], [8.473, 2.318, 13.507], [2.774, 8.664, 6.297], [2.64, 6.227, 7.46], [7.422, 1.458, 9.921], [5.498, 5.743, 5.959], [10.468, 2.914, 10.411], [1.29, 6.825, 5.371], [4.812, 10.078, 5.891], [2.522, 8.794, 10.518], [4.797, 3.583, 9.942], [2.077, 7.156, 12.578], [3.368, 0.703, 10.747], [6.309, 0.128, 6.085], [5.06, 5.32, 7.466], [5.059, 9.252, 10.23], [4.175, 7.249, 14.552], [3.57, 4.474, 9.361], [6.863, 2.955, 7.528], [2.055, 2.389, 6.854], [5.112, 2.238, 9.083], [5.497, 9.498, 14.863], [10.346, 6.828, 7.712], [1.585, 2.335, 8.412], [8.13, 5.674, 8.806], [6.972, 2.614, 14.08], [7.221, 0.641, 11.325], [5.734, 0.874, 11.941], [6.619, 6.899, 5.903], [0.04, 3.731, 11.784], [10.087, 0.677, 9.089], [6.414, 7.137, 10.194], [3.594, 10.123, 8.326], [2.75, 7.057, 6.066], [8.08, 5.674, 11.438], [6.133, 4.465, 10.112], [7.433, 9.534, 11.1], [6.418, 1.572, 5.326], [9.166, 7.465, 5.471], [8.33, 1.088, 12.408], [3.431, 10.082, 6.72], [10.021, 4.987, 5.961], [7.791, 7.989, 6.186], [2.642, 0.963, 6.356], [6.151, 4.342, 5.352], [6.517, 0.387, 7.67], [4.763, 8.537, 13.776], [3.537, 9.278, 12.985], [3.611, 9.837, 9.903], [4.247, 1.514, 11.837], [9.66, 3.036, 7.881], [7.142, 5.691, 10.117], [9.029, 7.041, 8.632], [10.364, 6.546, 6.101], [6.956, 3.012, 5.895], [6.589, 1.735, 8.556], [8.534, 3.008, 5.499], [9.867, 3.431, 6.306], [9.72, 7.357, 12.749], [6.185, 8.476, 11.054], [7.341, 9.453, 5.632], [5.912, 7.335, 24.552], [8.305, 9.084, 22.545], [3.105, 0.334, 24.5], [2.423, 6.399, 14.321], [5.584, 2.085, 22.742], [9.722, 0.331, 23.031], [5.912, 0.335, 24.553], [3.055, 9.086, 22.543], [0.224, 0.191, 19.1], [9.526, 1.98, 14.685], [5.602, 7.929, 17.106], [2.688, 2.066, 20.459], [9.095, 1.836, 16.626], [7.056, 9.084, 24.13], [9.54, 7.59, 20.947], [8.157, 1.852, 20.433], [4.47, 7.335, 23.026], [6.44, 2.588, 19.562], [2.835, 9.095, 20.447], [1.644, 0.302, 20.63], [9.526, 3.483, 20.552], [5.584, 5.584, 22.74], [3.054, 2.086, 22.544], [0.663, 0.331, 24.556], [3.054, 5.588, 22.544], [1.699, 4.494, 14.862], [8.353, 3.836, 24.505], [6.148, 2.21, 15.878], [1.808, 5.582, 24.131], [5.912, 3.836, 24.554], [0.333, 9.083, 22.743], [6.892, 0.262, 20.6], [7.057, 5.584, 24.131], [1.808, 2.082, 24.131], [3.767, 4.695, 13.379], [7.057, 2.084, 24.131], [0.662, 3.833, 24.559], [3.103, 3.834, 24.499], [7.533, 0.672, 16.025], [1.574, 3.881, 20.502], [8.304, 2.086, 22.546], [5.291, 7.256, 19.061], [1.337, 5.652, 18.852], [3.104, 7.335, 24.502], [9.72, 7.332, 23.031], [4.471, 3.836, 23.027], [6.925, 9.776, 18.315], [3.551, 2.712, 15.462], [1.681, 7.336, 20.741], [2.764, 5.595, 20.449], [0.332, 5.582, 22.744], [7.592, 3.117, 16.736], [5.276, 0.589, 17.025], [1.337, 1.99, 18.807], [0.332, 2.083, 22.746], [5.354, 0.461, 19.209], [4.339, 9.146, 19.066], [4.15, 0.385, 20.91], [0.664, 7.332, 24.556], [1.809, 9.081, 24.13], [9.72, 3.832, 23.032], [6.806, 7.687, 20.121], [8.354, 7.335, 24.505], [8.354, 0.333, 24.503], [4.171, 7.273, 20.822], [0.179, 7.406, 19.382], [4.472, 0.336, 23.028], [8.124, 9.047, 20.402], [5.583, 9.085, 22.74], [9.508, 0.311, 20.88], [8.304, 5.587, 22.546], [4.002, 2.027, 18.962], [0.782, 9.254, 16.06], [4.011, 5.57, 18.831], [9.208, 3.507, 12.665], [10.229, 3.578, 17.571], [6.437, 9.456, 16.581], [1.477, 9.0, 18.844], [2.395, 2.306, 17.07], [7.915, 8.617, 15.938], [9.454, 8.988, 18.84], [6.468, 5.259, 19.073], [1.389, 3.232, 12.571], [0.162, 5.309, 11.435], [0.138, 10.372, 10.827], [4.216, 3.89, 20.764], [-0.002, 4.271, 19.156], [5.157, 3.627, 17.296], [5.303, 3.981, 19.002], [3.491, 1.68, 13.252], [5.831, 8.112, 12.604], [2.767, 3.386, 13.856], [0.232, 0.447, 16.944], [9.43, 5.668, 19.041], [9.001, 1.39, 18.683], [8.731, 8.066, 14.242]]}, "run_times": ["melt and quench of 2 cells with the learned potential PET-MAD, 64 runs (168 atoms): 3,523 to 6,731 s each on 4 vCPUs (AMD EPYC, Intel Xeon).", "r²SCAN relaxation, 121 runs (168 atoms): 166 to 1,417 s each on 16 vCPUs (AMD EPYC, Intel Xeon).", "HSE06 single point, 3 runs (168 atoms): 482 to 1,076 s each on 16 vCPUs (AMD EPYC, Intel Xeon)."]}